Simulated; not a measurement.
{"formula": "CaAl2SiO6", "space_group": "Cc", "property": "relaxed structure and formation energy", "method": {"name": "r²SCAN", "program": "dft", "known_error": "On oxides and halides in our tests, it missed measured formation enthalpies by 0.07 eV per atom and volumes by 1% on average. Its competing phases and elements may have used any of our builds. Put on one zero, their energies agreed within 0.13 meV per atom in nine of ten, but about one magnetic run in fifty ended in another state."}, "notes": ["A learned potential took the relaxation's first steps, and DFT finished it. No distortion of lower symmetry was looked for, except any that an order of spins or orbitals brings, so the crystal may be unstable against one.", "The hull is built from a list of measured and predicted phases of these elements, in the same method. Most of those were relaxed by a learned potential and then loosely by DFT, which in a few left the potential's cell as it was.", "A label such as Al1 counts that element's sites, in the structure's order.", "The formation energy is relative to fcc Ca, fcc Al, diamond Si and O₂ molecules.", "The gap in r²SCAN is typically 20 to 30% too narrow, by our tests."], "values": {"formation_energy_eV_per_atom": -3.255, "energy_above_hull_meV_per_atom": 56, "cohesive_energy_eV_per_atom": 6.35, "band_gap_eV": 5.61, "gap_is_direct": false, "least_direct_gap_eV": 5.71, "density_g_per_cm3": 3.44, "volume_Å3_per_atom": 10.53, "magnetic_order": "none", "dimensions_of_bonding": 3, "is_polar": true, "nearest_neighbours_Å": {"Si–O": 1.6, "Al–O": 1.73, "Ca–O": 2.35}, "neighbours": {"Ca": "8 O at 2.35 to 2.69 Å", "Al1": "6 O at 1.83 to 2.06 Å [AlO₆ octahedron, uneven bonds, angles 79 to 99°]", "Al2": "4 O at 1.73 to 1.78 Å [AlO₄ tetrahedron, angles 100 to 120°]", "Si": "4 O at 1.60 to 1.66 Å [SiO₄ tetrahedron, angles 103 to 120°]", "O1": "3 Al (1 at 1.78, 1 at 1.89 and 1 at 1.94 Å) and 1 Ca at 2.46 Å", "O2": "1 Si at 1.60 Å, 1 Al at 1.92 Å (Si–O–Al 149°) and 1 Ca at 2.52 Å", "O3": "2 Si at 1.65 and 1.66 Å (140° apart) and 2 Ca at 2.49 and 2.69 Å", "O4": "2 Al at 1.73 and 1.75 Å (129° apart) and 2 Ca at 2.39 and 2.43 Å", "O5": "2 Al at 1.74 and 1.83 Å (139° apart) and 1 Ca at 2.35 Å", "O6": "1 Si at 1.62 Å, 2 Al at 2.02 and 2.06 Å and 1 Ca at 2.36 Å"}, "shortest_distances_of_other_pairs_Å": {"Ca–Al": 3.04, "Al–Al": 3.05, "Si–Si": 3.11, "Ca–Si": 3.16, "Al–Si": 3.18}, "lowest_mixture_of_other_formulas": [{"formula": "Ca3Al2Si3O12", "space_group": "Ia-3d", "share_of_atoms": 0.667, "formation_energy_eV_per_atom": -3.313, "structure_is_from": "the Materials Project"}, {"formula": "Al2O3", "space_group": "R-3c", "share_of_atoms": 0.333, "formation_energy_eV_per_atom": -3.308, "structure_is_from": "the Materials Project"}], "energy_above_that_mixture_meV_per_atom": 56}, "measured": ["Measured on CaAl2SiO6 (Ca-Al-pyroxene, C2/c): density 3.438 g/cm³ (298 K).", "Measured on CaAl2SiO6 (phase not stated): density 3.438 g/cm³ (298 K).", "Measured on CaAl2SiO6 (Ca-Tschermak clinopyroxene, C2/c): formation enthalpy -3298.8 kJ/mol (298 K).", "Measured on CaAl(AlSi)O6 (Ca-Al pyroxene, C2/c): formation enthalpy -3279 kJ/mol, or -3.3989 eV/atom (298 K).", "Measured on CaAl2SiO6 (clinopyroxene, C2/c): formation enthalpy -3307 kJ/mol, or -3.4275 eV/atom (298 K)."], "structure": {"cell": {"a": 9.631, "b": 8.631, "c": 5.268, "beta": 105.91}, "sites": [["Ca", "4a", 0, 0.1866, 0], ["Al", "4a", 0.0081, 0.4107, 0.5208], ["Al", "4a", 0.2972, 0.402, 0.9695], ["Si", "4a", 0.2223, 0.0963, 0.5418], ["O", "4a", 0.1065, 0.4266, 0.8833], ["O", "4a", 0.1402, 0.2576, 0.4626], ["O", "4a", 0.1626, 0.0111, 0.7714], ["O", "4a", 0.3737, 0.4742, 0.7329], ["O", "4a", 0.3719, 0.2226, 0.0802], ["O", "4a", 0.3973, 0.0898, 0.634]], "relaxed_in": "r²SCAN", "before_relaxation": {"source": "a calculated one from the Materials Project", "space_group": "Cc", "cell": {"a": 9.752, "b": 8.719, "c": 5.325, "beta": 106.03}, "sites": [["Ca", "4a", 0, 0.1866, 0], ["Al", "4a", 0.0108, 0.4097, 0.5204], ["Al", "4a", 0.2988, 0.4017, 0.9676], ["Si", "4a", 0.2247, 0.0959, 0.5428], ["O", "4a", 0.1084, 0.4266, 0.882], ["O", "4a", 0.1426, 0.2569, 0.4616], ["O", "4a", 0.1646, 0.0114, 0.7721], ["O", "4a", 0.3745, 0.4748, 0.7315], ["O", "4a", 0.3757, 0.2237, 0.0792], ["O", "4a", 0.3994, 0.0896, 0.6341]]}}, "notes_on_the_results": {"notes": ["Through its 8 O, Ca shares edges with 2 Ca, 5 Al and 2 Si, and corners with 2 Al and 2 Si. Through its 6 O, Al1 shares edges with 3 Ca and 2 Al, and corners with 3 Al (Al–O–Al 117 to 139°) and 3 Si. Through its 4 O, Al2 shares edges with 2 Ca, and corners with 2 Ca and 5 Al (Al–O–Al 117 to 139°). Through its 4 O, Si shares edges with 2 Ca, and corners with 2 Ca, 3 Al and 2 Si (Si–O–Si 140°).", "Another structure of this formula, one from the Materials Project in space group C2, lies 36 meV per atom below the crystal. That structure has a formation energy of −3.291 eV per atom and 10.5 Å³ per atom, and is listed with 20 atoms in its primitive cell. On its own mesh of k-points, that structure's gap is 5.5 eV in r²SCAN. The Materials Project or the COD lists a sample in that space group.", "No moments survive from a start with parallel spins.", "The band gap is indirect, from the zone-boundary point k = (1, 0, 0) to Γ. The least direct gap lies at Γ. Here k is in the reciprocal axes of the conventional cell."]}, "run_times": {"relaxation_and_ground_state": ["The learned potential PET-MAD, first guess at the structure, which DFT may not use (20 atoms): 21 s on 4 vCPUs (AMD EPYC).", "r²SCAN single point (20 atoms, 45 k-points, spin-polarised): 13 s on 4 vCPUs (AMD EPYC).", "r²SCAN single point (20 atoms, 180 k-points): 8 s on 16 vCPUs (AMD EPYC).", "r²SCAN relaxation (20 atoms, 45 k-points, 5 steps): 8 s on 16 vCPUs (Intel Xeon).", "r²SCAN single point with band energies (20 atoms, 45 k-points, bands at 105 k-points): 15 s on 16 vCPUs (AMD EPYC).", "r²SCAN single point with band energies (20 atoms, 45 k-points, bands at 10 k-points): 11 s on 4 vCPUs (AMD EPYC).", "Together these used 11 vCPU-minutes."]}}